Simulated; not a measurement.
{"formula": "Mo2Pd3Pt", "space_group": "Pmm2", "property": "relaxed structure and formation energy", "method": {"name": "r²SCAN", "program": "dft", "known_error": "On alloys and other crystals with few anions or none in our tests, it missed measured formation enthalpies by 0.05 eV per atom and volumes by 1.5% on average. Its competing phases and elements may have used any of our builds. Put on one zero, their energies agreed within 0.13 meV per atom in nine of ten, but about one magnetic run in fifty ended in another state."}, "notes": ["A learned potential took the relaxation's first steps, and DFT finished it. No distortion of lower symmetry was looked for, except any that an order of spins or orbitals brings, so the crystal may be unstable against one.", "The values with spin–orbit coupling rest on a further run, with no atom moved. All the others leave it out.", "The hull is built from a list of measured and predicted phases of these elements, in the same method. Most of those were relaxed by a learned potential and then loosely by DFT, which in a few left the potential's cell as it was.", "In our tests the cohesive energies of 22 transition metals missed by 0.4 eV per atom on average, and a compound carries its elements' errors in proportion.", "The states at the Fermi level are averaged over about 0.1 eV.", "A label such as Mo1 counts that element's sites, in the structure's order.", "The formation energy is relative to bcc Mo, fcc Pd (ferromagnetic in r²SCAN, unlike the real metal; the moments lower that metal by about 10 meV per Pd atom) and fcc Pt.", "Our list of phases has no other structure of this formula, so none was compared."], "values": {"formation_energy_eV_per_atom": -0.169, "energy_above_hull_meV_per_atom": 3, "cohesive_energy_eV_per_atom": 5.04, "band_gap_eV": 0.0, "states_at_fermi_level_per_eV_per_atom": 0.66, "unenhanced_sommerfeld_coefficient_mJ_per_K2_per_mol_of_atoms": 1.55, "density_g_per_cm3": 13.14, "volume_Å3_per_atom": 14.88, "magnetic_order": "none", "formation_energy_with_spin_orbit_eV_per_atom": -0.165, "band_gap_with_spin_orbit_eV": 0.0, "states_at_fermi_level_with_spin_orbit_per_eV_per_atom": 0.66, "dimensions_of_bonding": 3, "is_polar": true, "nearest_neighbours_Å": {"Pd–Pd": 2.7, "Mo–Pd": 2.73, "Pd–Pt": 2.73, "Mo–Pt": 2.75}, "neighbours": {"Mo1": "4 Pt at 2.75 Å, 2 Mo at 2.75 Å and 6 Pd (2 at 2.76 and 4 at 2.78 Å) [cuboctahedron]", "Mo2": "9 Pd (1 at 2.73, 4 at 2.75 and 4 at 2.76 Å), 2 Mo at 2.75 Å and 1 Pt at 2.77 Å [cuboctahedron]", "Pd1": "3 Pd (1 at 2.70 and 2 at 2.75 Å), 5 Mo (4 at 2.75 and 1 at 2.76 Å) and 4 Pt at 2.80 Å [cuboctahedron]", "Pd2": "7 Pd (1 at 2.70, 2 at 2.75 and 4 at 2.77 Å) and 5 Mo at 2.76 Å [cuboctahedron]", "Pd3": "1 Pt at 2.73 Å, 5 Mo (1 at 2.73 and 4 at 2.78 Å) and 6 Pd (2 at 2.75 and 4 at 2.77 Å) [cuboctahedron]", "Pt": "5 Pd (1 at 2.73 and 4 at 2.80 Å), 5 Mo (4 at 2.75 and 1 at 2.77 Å) and 2 Pt at 2.75 Å [cuboctahedron]"}, "lowest_mixture_of_other_formulas": [{"formula": "MoPd2", "space_group": "Immm", "share_of_atoms": 0.417, "formation_energy_eV_per_atom": -0.079, "structure_is_from": "the Materials Project"}, {"formula": "MoPt", "space_group": "Pmma", "share_of_atoms": 0.333, "formation_energy_eV_per_atom": -0.348, "structure_is_from": "the Materials Project"}, {"formula": "MoPd8", "space_group": "I4/mmm", "share_of_atoms": 0.25, "formation_energy_eV_per_atom": -0.092, "structure_is_from": "Alexandria"}], "energy_above_that_mixture_meV_per_atom": 3}, "structure": {"cell": {"a": 2.749, "b": 3.945, "c": 8.233}, "sites": [["Mo", "1a", 0, 0, 0], ["Mo", "1d", 0.5, 0.5, 0.4984], ["Pd", "1a", 0, 0, 0.3358], ["Pd", "1a", 0, 0, 0.6642], ["Pd", "1d", 0.5, 0.5, 0.8305], ["Pt", "1d", 0.5, 0.5, 0.1616]], "relaxed_in": "r²SCAN", "before_relaxation": {"source": "a calculated one from the Open Quantum Materials Database", "space_group": "Pmm2", "cell": {"a": 2.772, "b": 3.969, "c": 8.285}, "sites": [["Mo", "1a", 0, 0, 0], ["Mo", "1d", 0.5, 0.5, 0.4978], ["Pd", "1a", 0, 0, 0.3353], ["Pd", "1a", 0, 0, 0.6634], ["Pd", "1d", 0.5, 0.5, 0.8308], ["Pt", "1d", 0.5, 0.5, 0.1615]]}}, "notes_on_the_results": {"notes": ["No lower state came from starting with parallel or opposed spins."]}, "run_times": {"relaxation_and_ground_state": ["The learned potential PET-MAD, first guess at the structure, which DFT may not use (6 atoms): 11 s on 4 vCPUs (AMD EPYC).", "r²SCAN single point, 10 runs: from 9 s (6 atoms, 324 k-points, light settings) to 47 s (12 atoms, 216 k-points, spin-polarised, light settings) on 4 vCPUs (AMD EPYC), summing to 3.0 min.", "r²SCAN single point, 3 runs (12 atoms, spin-polarised, light settings): from 16 s (162 k-points) to 25 s (180 k-points) on 16 vCPUs (AMD EPYC), summing to 65 s.", "r²SCAN relaxation (6 atoms, 420 k-points, 5 steps): 21 s on 4 vCPUs (AMD EPYC).", "r²SCAN relaxation (6 atoms, 936 k-points, 4 steps): 14 s on 16 vCPUs (AMD EPYC).", "r²SCAN single point with band energies (6 atoms, 480 k-points, bands at 422 k-points): 12 s on 16 vCPUs (AMD EPYC).", "r²SCAN single point with density of states (6 atoms, 216 k-points, 1,728-point k-mesh for the density of states): 28 s on 4 vCPUs (AMD EPYC).", "r²SCAN+SOC single point with density of states (6 atoms, 216 k-points, 1,728-point k-mesh for the density of states): 26 s on 16 vCPUs (AMD EPYC).", "Together these used 47 vCPU-minutes."]}}